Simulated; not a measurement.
{"formula": "Ba5Ti2N6", "space_group": "P-1", "property": "vacancy", "of": {"defect": "N vacancy", "site": ["N", "2i", 0.2432, 0.6623, 0.1491], "charge": 0}, "method": {"name": "r²SCAN supercell, relaxed in a fixed cell", "program": "dft", "known_error": "In 25 pure metals the vacancy's energy was 0.3 eV from the measured one on average and up to 1.1 eV off, and five vacancies other than O's in compounds with a gap were 0.2 to 1.1 eV too low; no alloy or metallic compound was checked, and of magnetic compounds only two oxides, whose O vacancies were 0.3 and 0.9 eV too high."}, "notes": ["It is in a supercell of 78 atoms that repeats every 10.7 Å.", "In the compound the chemical potential of N is at most its element's, and wherever it is lower, the vacancy costs less by as much.", "Only the neutral defect was calculated, though in a crystal with a gap a charged one may cost less.", "An element's sites are numbered in the order in which the structure lists them.", "The remaining notes are on the crystal's structure and ground state.", "The gap in r²SCAN is typically 20 to 30% too narrow, by our tests."], "values": {"formation_energy_with_its_atom_put_in_its_element_eV": 3.32, "the_same_with_no_atom_moved_eV": 3.69, "element_as": "N₂ molecules", "change_of_net_moment_muB": 1.0}, "structure": {"cell": {"a": 6.546, "b": 9.455, "c": 9.835, "alpha": 106.36, "beta": 101.71, "gamma": 108.93}, "sites": [["Ba", "2i", 0.0369, 0.224, 0.047], ["Ba", "2i", 0.1588, 0.3626, 0.446], ["Ba", "2i", 0.1934, 0.4834, 0.8593], ["Ba", "2i", 0.2071, 0.9464, 0.3973], ["Ba", "2i", 0.4248, 0.0906, 0.8753], ["Ti", "2i", 0.4452, 0.6529, 0.3081], ["Ti", "2i", 0.469, 0.7426, 0.7081], ["N", "2i", 0.2331, 0.7453, 0.795], ["N", "2i", 0.2432, 0.6623, 0.1491], ["N", "2i", 0.2548, 0.1986, 0.6659], ["N", "2i", 0.2632, 0.0665, 0.1767], ["N", "2i", 0.3746, 0.7175, 0.4964], ["N", "2i", 0.4557, 0.4369, 0.2734]], "relaxed_in": "r²SCAN", "starting_structure": "a calculated one from the Materials Project"}, "ground_state": {"method": "r²SCAN", "program": "dft", "energy_above_hull_meV_per_atom": 0, "magnetic_order": "none"}, "notes_on_the_results": {"notes": ["Of the sites that DFT relaxed, the cheapest is N2.", "Relaxing moves the nearest atom, Ti, by 0.14 Å outwards.", "The crystal's gap in r²SCAN is 1.82 eV, and the vacancy leaves 2.0 electrons in it, about 1.1 eV above the valence band, and 1.0 electrons in levels about 0.1 eV under the conduction band. In so small a cell, the vacancy's energy can lie 0.5 eV from a lone one's.", "A learned potential (PET-OMat) gave DFT its first guesses, and found no other low minimum by pushing the atoms around this vacancy. Also relaxed: N3, 0.02 eV higher (its largest move is Ba's 0.19 Å and its highest filled level lies about 1.7 eV above the valence band); N4, 0.07 eV higher (its largest move is N's 0.29 Å and its highest filled level lies about 1.7 eV above the valence band); N1, 0.16 eV higher (its largest move is N's 0.20 Å and its highest filled level lies about 1.6 eV above the valence band); N5, 0.36 eV higher; N6, 0.75 eV higher."]}, "run_times": {"this_property": ["The learned potential PET-OMat, relaxations of a supercell with a vacancy (77 atoms, 6 defect positions): 65 s on 16 vCPUs (AMD EPYC).", "r²SCAN relaxation in a fixed cell, 12 runs (6 k-points): from 43 s (78 atoms, 5 steps) to 3.6 min (77 atoms, spin-polarised, 8 steps) on 16 vCPUs (AMD EPYC), summing to 20 min.", "r²SCAN single point, 15 runs: from 16 s (26 atoms, 18 k-points) to 23 min (77 atoms, 6 k-points, spin-polarised) on 4 vCPUs, summing to 69 min.", "r²SCAN single point, 3 runs (77 atoms, 6 k-points, spin-polarised): 5 to 6 s each on one H100 GPU, summing to 16 s.", "r²SCAN single point, 5 runs (77 atoms, spin-polarised): from 69 s (6 k-points) to 2.7 min (12 k-points) on 16 vCPUs (AMD EPYC), summing to 10 min.", "Together these used 13 vCPU-hours and 16 s of an H100.", "Its runs, timed or not, include those on the perfect crystal, but not any shared ones behind its element's energy."]}}